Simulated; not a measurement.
{"formula": "Ca4Al6O13", "space_group": "I-43m", "property": "point defect", "of": {"defect": "interstitial H"}, "method": {"name": "HSE06 supercell at one k-point, with the atoms held where r²SCAN left them after a search in PBEsol, and corrected for its size", "program": "VASP 6.6.1, with our DFT code for the band gap and the permittivities, and pydefect 0.10.1 for the correction", "known_error": "This sort of defect wasn't checked systematically, but donors' levels deeper than 0.1 eV were 0.3 eV from measured ones on average, and anion vacancies' 0.5 eV."}, "notes": ["Charges from +1 to −1 were calculated, in a supercell of 92 atoms whose images lie 12.4 Å apart. There, at one mean-value k-point, away from Γ, VASP relaxed twelve defect structures with PBEsol, and then, with r²SCAN, the best at each charge that the defect held. A relaxation stops, often at its first step in the second functional, once it is predicted to gain under 4 meV more in the first or 8 meV in the second, and that gain is counted. One that runs out of steps may have up to 50 meV left. The size correction (after Kumagai and Oba) uses a static permittivity of 6.4.", "Only its likeliest places were calculated, so a lower one may have been missed. Only the nearest neighbours are listed, so longer bonds may be left out.", "The remaining notes are on the crystal's structure and ground state.", "The gap in r²SCAN is typically 20 to 30% too narrow, by our tests."], "caution": "Some of these results are doubtful; see the notes after them.", "values": {"host_band_gap_eV": 5.56, "stable_charges": null, "transition_levels": [{"charges": "+1/-1", "above_valence_band_eV": null, "below_conduction_band_eV": null}]}, "structure": {"cell": {"a": 8.795}, "sites": [["Ca", "8c", 0.1538, 0.1538, 0.1538], ["Al", "12d", 0.25, 0.5, 0], ["O", "2a", 0, 0, 0], ["O", "24g", 0.1397, 0.1397, 0.4101]], "relaxed_in": "r²SCAN", "starting_structure": "a calculated one from the Materials Project"}, "ground_state": {"method": "r²SCAN", "program": "our DFT code", "energy_above_hull_meV_per_atom": 38, "magnetic_order": "none"}, "notes_on_the_results": {"notes": ["VASP then ran HSE06 on three of the defect's structures and on the perfect cell, with the atoms held. Those are the states that were stable in r²SCAN or might become so, and the hybrid hasn't tested any other charge. The valence-band top is the perfect cell's highest level, moved by r²SCAN's step from its k-point to the true top, and the gap of 5.6 eV is HSE06's by our DFT code.", "As the Fermi level rises through the gap, the defect's charge seems to go from +1 to −1. (+1/−1) isn't settled: at a charge of 0, the study in r²SCAN, with self-interaction taken out, traps its electron, and the hybrid binds it less than that study does, and by under 0.6 eV if at all, on a structure from that study. Whatever that state's energy, the charges +1 and −1 cross 4.23 eV above the valence-band top and 1.34 eV below the conduction-band bottom, so the donor level is at least that deep. The charge of −1 may not be stable at all, since the state at a charge of 0 may lie lower.", "Counting from the valence-band top, the study from r²SCAN's energies, in the same gap, has (+1/0) at 3.76 eV; (0/−1) unsettled at 4.40 eV. That study's energy at a charge of 0 isn't plain r²SCAN's, whose self-interaction tends to spread a carrier. The trapped electron's energy is taken from its orbital, as calculated in the same structure without that carrier.", "At a charge of +1, it has 1 O at 0.99 Å. At a charge of −1, it has 3 Ca at 2.44 Å and 4 O at 2.49 to 2.90 Å.", "With self-interaction taken out, the study in r²SCAN traps an electron 1.80 eV from the conduction-band bottom, at a charge of 0. Methods can differ by half an eV or more on such a carrier, even on one structure.", "These further numbers aren't settled. A state at a charge of 0 isn't counted, since a carrier is bound less than in r²SCAN with its self-interaction taken out. If it is counted, then by HSE06's own states, at +1, 0 and −1, the metastable (+1/0) lies 0.49 eV below the conduction-band bottom.", "HSE06 often makes so wide a gap too narrow, by a few tenths of an eV or, in the widest, by over 2 eV, so levels may lie further from one edge or both than is given, and one just inside the true gap may be missed.", "The remaining notes are on the crystal's structure and ground state.", "Learned potentials relaxed some other structures of this formula and put them higher, and DFT didn't calculate them, so one may still be lower."]}, "run_times": {"this_property": ["Our DFT code, r²SCAN single point (23 atoms, 3×3×3 k-mesh): 8 s on 4 vCPUs (AMD EPYC).", "Our DFT code, HSE06 single point with band energies (23 atoms, 3×3×3 k-mesh, bands at 1 k-point): 30 s on 16 vCPUs (AMD EPYC).", "Our DFT code, r²SCAN single point with band energies (23 atoms, 4×4×4 k-mesh, bands at 4 k-points): 10 s on 4 vCPUs (AMD EPYC).", "Our DFT code, r²SCAN DFPT Γ-point phonons, permittivity and Born charges with their ground state (23 atoms, 3×3×3 k-mesh, further k-points of its own for the field's response): 35 s on 16 vCPUs (AMD EPYC).", "pydefect, finite-size charge corrections, 18 runs: 2 to 4 s each on 4 vCPUs (AMD EPYC), summing to 43 s.", "Its runs, timed or not, include those on the perfect crystal, and the semilocal search for the defect's structures."]}}